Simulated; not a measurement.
{"formula": "ThNiIn", "space_group": "P-62m", "property": "surface energy and work function", "of": {"face": "(0 0 0 1)", "terminations": ["Th3Ni, with Ni2In3 at 2.08 Å beneath it as cut", "Ni2In3, with Th3Ni at 2.08 Å beneath it as cut"]}, "method": {"name": "r²SCAN on a slab", "program": "dft", "known_error": "In our r²SCAN tests, work functions were 0.2 eV too low on average and up to 0.7 (37 faces of 16 crystals), and five elements' mean surface energies within 21% of measurement; compounds' are untested."}, "notes": ["The slab has no spin, so any moment that Ni would take up at the face is left out.", "The surface stress is rough: in our test on one face of a metal, it went from 0.8 to 1.9 N/m with the mesh and the thickness.", "The cut breaks 19.4 Th–In (3.24 to 3.38 Å), 12.9 Th–Ni (3.02 Å) and 6.5 Ni–In (2.73 Å) bonds per nm², for the two new faces together.", "The slab's two sides differ, so its energy and stress are their means, and any pair of numbers is in the order of the terminations.", "The slab is bare and stoichiometric. A learned potential (PET-OMat) chose its cut and starting positions, from which r²SCAN relaxed it, with its middle held. A reconstruction may have been missed, and no other thickness was tried.", "The values leave out spin–orbit coupling."], "values": {"mean_surface_energy_J_per_m2": 1.55, "work_function_eV": [3.23, 4.47], "mean_tensile_surface_stress_averaged_over_directions_N_per_m": 2.2, "outer_atoms_move_out_from_slab_middle_A": [{"Th": -0.03, "Ni": -0.1}, {"Ni": -0.3, "In": 0.12}]}, "structure": {"cell": {"a": 7.325, "c": 4.15}, "sites": [["Th", "3f", 0.4182, 0, 0], ["Ni", "1a", 0, 0, 0], ["Ni", "2d", "1/3", "2/3", 0.5], ["In", "3g", 0.7577, 0, 0.5]], "relaxed_in": "r²SCAN", "starting_structure": "a calculated one from the Materials Project", "slab": {"atoms": 27, "thickness_A": 12.5, "surface_cell": {"a": 7.33, "b": 7.33, "gamma": 120.0}}}, "ground_state": {"method": "r²SCAN", "program": "dft", "energy_above_hull_meV_per_atom": 0, "magnetic_order": "none"}, "run_times": {"this_property": ["The learned potential PET-OMat, first guess at the structure, which DFT may not use (9 atoms): 8 s on 4 vCPUs (Intel Xeon).", "The learned potential PET-OMat, screening and relaxations of candidate slabs, 3 runs (at most 112 atoms): from 28 s (1 face) to 3.3 min (11 faces) on 16 vCPUs (AMD EPYC), summing to 4.4 min.", "r²SCAN relaxation in a fixed cell, 4 runs (cell with vacuum): from 40 s (18 atoms, 45 k-points, 6 steps) to 86 s (36 atoms, 25 k-points, 5 steps) on 16 vCPUs (AMD EPYC), summing to 4.1 min.", "r²SCAN single point, 5 runs: from 29 s (27 atoms, 64 k-points, cell with vacuum) to 92 s (36 atoms, 56 k-points, cell with vacuum) on 16 vCPUs (AMD EPYC), summing to 5.4 min.", "r²SCAN single point, 3 runs (9 atoms): from 41 s (1,024 k-points) to 2.7 min (1,176 k-points) on 4 vCPUs (AMD EPYC), summing to 5.6 min.", "Together these used 4.1 vCPU-hours.", "These runs were for 4 cuts of its faces together."]}}